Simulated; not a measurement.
{"formula": "CrHf3Te8", "space_group": "R-3m", "property": "band gap", "method": {"name": "HSE06, without phonons or spin–orbit coupling", "program": "dft", "known_error": "In our tests HSE06 left no gap in two magnets that are measured to have one of about 1 eV or more."}, "notes": ["The calculation keeps the crystal's symmetry, so it could miss a gap that needs orbitals or charges to order, or atoms to pair.", "The remaining notes are on the crystal's structure and ground state.", "r²SCAN+rVV10 can give a metal moments that are too large, or that the real one lacks, and can choose the wrong order."], "values": {"band_gap_eV": 0.0}, "structure": {"cell": {"a": 7.819, "c": 20.729}, "sites": [["Cr", "3a", 0, 0, 0], ["Hf", "9e", 0.5, 0, 0], ["Te", "6c", 0, 0, 0.2476], ["Te", "18h", 0.1614, 0.8386, 0.0829]], "relaxed_in": "r²SCAN+rVV10", "starting_structure": "a calculated one from the Alexandria database"}, "ground_state": {"method": "r²SCAN+rVV10", "program": "dft", "energy_above_hull_meV_per_atom": 26, "band_gap_eV": 0.0, "band_gap_with_spin_orbit_eV": 0.0, "magnetic_order": "antiferromagnetic"}, "notes_on_the_results": {"notes": ["The remaining notes are on the crystal's structure and ground state.", "The crystal's relaxation began in space group C2/m with 12 atoms in the primitive cell, and ended within 0.03 Å of the higher symmetry of space group R-3m."]}, "run_times": {"this_property": ["HSE06 single point with band energies, 2 runs (24 atoms, 12 k-points, bands at 11 k-points, spin-polarised): 2.1 to 2.3 min each on 32 vCPUs (AMD EPYC).", "PBEsol+U single point, 6 runs (24 atoms, 6 k-points, spin-polarised): 38 to 49 s each on 4 vCPUs (Intel Xeon), summing to 4.5 min.", "PBEsol+U search for the lowest filling of the orbitals (24 atoms, 6 k-points, spin-polarised, light settings): 47 s on 4 vCPUs (Intel Xeon).", "Together these used 2.7 vCPU-hours."]}}